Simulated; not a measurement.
{"formula": "Zr2MoGa", "space_group": "P4/mmm", "property": "Bader charges", "method": {"name": "r²SCAN, with Bader's analysis of the density", "program": "our DFT code", "known_error": "In our tests on over 100 crystals, our DFT code's and VASP's mean charges of an element differed by 0.01 e in the median, and by about 0.3 e at most, in perchlorates, where our DFT code's match a calculation with all the electrons."}, "notes": ["A Bader charge is not an oxidation state: in a salt it's usually smaller, and in an alloy it also counts how the atoms share the space.", "Our own script averages the atoms' charges, and gives any maximum of the density on a bond between two like atoms of a non-metal or metalloid to those atoms.", "Electrons between the atoms, as in an electride, count as an atom's unless the density has a maximum there."], "values": {"mean_charges_e": {"Zr": 1.16, "Mo": -1.16, "Ga": -1.15}, "mean_basin_volumes_Å3": {"Zr": 15.4, "Mo": 22.6, "Ga": 21.6}}, "structure": {"cell": {"a": 3.44, "c": 6.343}, "sites": [["Zr", "2g", 0, 0, 0.2426], ["Mo", "1c", 0.5, 0.5, 0], ["Ga", "1d", 0.5, 0.5, 0.5]], "relaxed_in": "r²SCAN", "starting_structure": "a calculated one from the Alexandria database"}, "ground_state": {"method": "r²SCAN", "program": "our DFT code", "energy_above_hull_meV_per_atom": 68, "magnetic_order": "none"}, "run_times": {"this_property": ["Our DFT code, r²SCAN single point with Bader charges (4 atoms, 2,744 k-points): 17 s on 4 vCPUs (AMD EPYC)."]}}